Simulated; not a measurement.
{"series": "The ions of Zr(NH2)3X, in the gas", "what_changes": "the ligand X", "about": "These values are gathered from the members' own records, and the series may have further members that aren't given here. A pair of members is compared in the methods that have both. The methods disagree on it if two put it in opposite orders, each by more than any stated margin, and it's otherwise too close to tell if one is within that margin. Signs are counted likewise. A percentage is null where the mean size is within the margin. Agreement between methods doesn't show that they're right.", "quantities": [{"quantity": "the vertical ionisation energy, in eV", "methods_and_checks": ["Single points in PySCF, in a triple-zeta basis with diffuse functions (quadruple zeta for CCSD(T)), on ωB97X-D3(BJ) structures, with a shared spin–orbit shift and, unless the value is vertical, zero-point energy. A member may never have been made. The check that follows covers only the members that are marked as within it. On 24 measured vertical ionisation energies of transition metals' compounds (d⁰ and d¹⁰ halides and oxides, metallocenes and two carbonyls), ωB97M-V is off by a mean of 0.22 eV (2.3%), which passes the limit of 5% that was set beforehand, as do its trends."], "members": [{"member": "ZrCp(NH2)3 (X = Cp)", "ωB97M-V": 8.58, "PBE0-D3(BJ)": 8.17, "r²SCAN-D4": 7.94, "B2GP-PLYP-D3(BJ)": 8.53}, {"member": "ZrCl(NH2)3 (X = Cl)", "ωB97M-V": 9.64, "PBE0-D3(BJ)": 9.14, "r²SCAN-D4": 8.85, "B2GP-PLYP-D3(BJ)": 9.59, "CCSD(T)": 9.67}, {"member": "Zr(NH2)4 (X = NH2, amido)", "ωB97M-V": 8.99, "PBE0-D3(BJ)": 8.48, "r²SCAN-D4": 8.14, "B2GP-PLYP-D3(BJ)": 8.85, "CCSD(T)": 8.99}, {"member": "Zr(NH2)3(NMe2) (X = NMe2, dimethylamido)", "ωB97M-V": 8.02, "PBE0-D3(BJ)": 7.79, "r²SCAN-D4": 7.58, "B2GP-PLYP-D3(BJ)": 8.03, "CCSD(T)": 8.14}], "agreement": {"margin": 0.05, "all methods": {"on_each_member's_sign": {"agree": 4, "disagree": 0}, "on_each_pair's_order": {"agree": 6, "disagree": 0}}, "PBE0-D3(BJ) against ωB97M-V": {"on_each_member's_sign": {"agree": 4, "disagree": 0}, "on_each_pair's_order": {"agree": 6, "disagree": 0}, "mean_difference": -0.412, "mean_absolute_difference_as_percent_of_the_mean_size": 4.7, "mean_absolute_difference_in_changes_between_members_as_percent_of_their_mean_size": 17.6}, "r²SCAN-D4 against ωB97M-V": {"on_each_member's_sign": {"agree": 4, "disagree": 0}, "on_each_pair's_order": {"agree": 6, "disagree": 0}, "mean_difference": -0.68, "mean_absolute_difference_as_percent_of_the_mean_size": 7.7, "mean_absolute_difference_in_changes_between_members_as_percent_of_their_mean_size": 26.2}, "B2GP-PLYP-D3(BJ) against ωB97M-V": {"on_each_member's_sign": {"agree": 4, "disagree": 0}, "on_each_pair's_order": {"agree": 6, "disagree": 0}, "mean_difference": -0.0575, "mean_absolute_difference_as_percent_of_the_mean_size": 0.7, "mean_absolute_difference_in_changes_between_members_as_percent_of_their_mean_size": 8.5}, "CCSD(T) against ωB97M-V": {"on_each_member's_sign": {"agree": 3, "disagree": 0}, "on_each_pair's_order": {"agree": 3, "disagree": 0}, "mean_difference": 0.05, "mean_absolute_difference_as_percent_of_the_mean_size": 0.6, "mean_absolute_difference_in_changes_between_members_as_percent_of_their_mean_size": 7.4}}}, {"quantity": "the adiabatic ionisation energy, in eV", "methods_and_checks": ["Single points in PySCF, in a triple-zeta basis with diffuse functions (quadruple zeta for CCSD(T)), on ωB97X-D3(BJ) structures, with a shared spin–orbit shift and, unless the value is vertical, zero-point energy. A member may never have been made. Each ion has the lowest form that any start reached. Other isomers weren't searched for, and may lie lower. The check that follows covers only the members that are marked as within it. On 23 measured adiabatic ionisation energies of transition metals' compounds (small oxides, carbonyls, Cp compounds and three monofluorides), ωB97M-V is off by a mean of 0.22 eV (2.9%), which passes the limit of 5% that was set beforehand, as do its trends."], "members": [{"member": "ZrCp(NH2)3 (X = Cp)", "ωB97M-V": 7.82, "PBE0-D3(BJ)": 7.56, "r²SCAN-D4": 7.47, "B2GP-PLYP-D3(BJ)": 7.76}, {"member": "ZrCl(NH2)3 (X = Cl)", "ωB97M-V": 8.68, "PBE0-D3(BJ)": 8.47, "r²SCAN-D4": 8.35, "B2GP-PLYP-D3(BJ)": 8.62, "CCSD(T)": 8.7}, {"member": "Zr(NH2)4 (X = NH2, amido)", "ωB97M-V": 8.14, "PBE0-D3(BJ)": 7.91, "r²SCAN-D4": 7.78, "B2GP-PLYP-D3(BJ)": 8.09, "CCSD(T)": 8.17}, {"member": "Zr(NH2)3(NMe2) (X = NMe2, dimethylamido)", "ωB97M-V": 7.1, "PBE0-D3(BJ)": 6.92, "r²SCAN-D4": 6.83, "B2GP-PLYP-D3(BJ)": 7.11, "CCSD(T)": 7.22}], "agreement": {"margin": 0.05, "all methods": {"on_each_member's_sign": {"agree": 4, "disagree": 0}, "on_each_pair's_order": {"agree": 6, "disagree": 0}}, "PBE0-D3(BJ) against ωB97M-V": {"on_each_member's_sign": {"agree": 4, "disagree": 0}, "on_each_pair's_order": {"agree": 6, "disagree": 0}, "mean_difference": -0.22, "mean_absolute_difference_as_percent_of_the_mean_size": 2.8, "mean_absolute_difference_in_changes_between_members_as_percent_of_their_mean_size": 5.1}, "r²SCAN-D4 against ωB97M-V": {"on_each_member's_sign": {"agree": 4, "disagree": 0}, "on_each_pair's_order": {"agree": 6, "disagree": 0}, "mean_difference": -0.328, "mean_absolute_difference_as_percent_of_the_mean_size": 4.1, "mean_absolute_difference_in_changes_between_members_as_percent_of_their_mean_size": 5.7}, "B2GP-PLYP-D3(BJ) against ωB97M-V": {"on_each_member's_sign": {"agree": 4, "disagree": 0}, "on_each_pair's_order": {"agree": 6, "disagree": 0}, "mean_difference": -0.04, "mean_absolute_difference_as_percent_of_the_mean_size": 0.6, "mean_absolute_difference_in_changes_between_members_as_percent_of_their_mean_size": 4.3}, "CCSD(T) against ωB97M-V": {"on_each_member's_sign": {"agree": 3, "disagree": 0}, "on_each_pair's_order": {"agree": 3, "disagree": 0}, "mean_difference": 0.0567, "mean_absolute_difference_as_percent_of_the_mean_size": 0.7, "mean_absolute_difference_in_changes_between_members_as_percent_of_their_mean_size": 6.3}}}, {"quantity": "the adiabatic electron affinity, in eV", "methods_and_checks": ["Single points in PySCF, in a triple-zeta basis with diffuse functions (quadruple zeta for CCSD(T)), on ωB97X-D3(BJ) structures, with a shared spin–orbit shift and, unless the value is vertical, zero-point energy. A member may never have been made. Each ion has the lowest form that any start reached. Other isomers weren't searched for, and may lie lower. The check that follows covers only the members that are marked as within it. On 36 measured adiabatic electron affinities of transition metals' compounds (mostly oxides and carbonyls, with only two halides), ωB97M-V is off by a mean of 0.20 eV (9.8%), which passes the limit of 12% that was set beforehand, as do its trends."], "members": [{"member": "ZrCp(NH2)3 (X = Cp)", "note": "In ωB97M-V the anion lies above the neutral and a free electron, so it's at best metastable. ZrCp(NH2)3⁻ holds its electron so weakly that more diffuse functions might bind it markedly more.", "ωB97M-V": -0.42, "PBE0-D3(BJ)": -0.39, "r²SCAN-D4": -0.31, "B2GP-PLYP-D3(BJ)": -0.47}, {"member": "ZrCl(NH2)3 (X = Cl)", "note": "In ωB97M-V the anion lies above the neutral and a free electron, so it's at best metastable.", "ωB97M-V": -0.09, "PBE0-D3(BJ)": -0.16, "r²SCAN-D4": -0.11, "B2GP-PLYP-D3(BJ)": -0.15, "CCSD(T)": -0.06}, {"member": "Zr(NH2)4 (X = NH2, amido)", "note": "No form of Zr(NH2)4⁻ was found that holds its electron and lies less than 1 eV above Zr(NH2)4, in ωB97X-D3(BJ) and without zero-point energy."}, {"member": "Zr(NH2)3(NMe2) (X = NMe2, dimethylamido)", "note": "In ωB97M-V the anion lies above the neutral and a free electron, so it's at best metastable. Zr(NH2)3(NMe2)⁻ holds its electron so weakly that more diffuse functions might bind it markedly more.", "ωB97M-V": -0.59, "PBE0-D3(BJ)": -0.51, "r²SCAN-D4": -0.45, "B2GP-PLYP-D3(BJ)": -0.55, "CCSD(T)": -0.48}], "agreement": {"margin": 0.05, "all methods": {"on_each_member's_sign": {"agree": 3, "disagree": 0}, "on_each_pair's_order": {"agree": 3, "disagree": 0}}, "PBE0-D3(BJ) against ωB97M-V": {"on_each_member's_sign": {"agree": 3, "disagree": 0}, "on_each_pair's_order": {"agree": 3, "disagree": 0}, "mean_difference": 0.0133, "mean_absolute_difference_as_percent_of_the_mean_size": 16.4, "mean_absolute_difference_in_changes_between_members_as_percent_of_their_mean_size": 30.0}, "r²SCAN-D4 against ωB97M-V": {"on_each_member's_sign": {"agree": 3, "disagree": 0}, "on_each_pair's_order": {"agree": 3, "disagree": 0}, "mean_difference": 0.0767, "mean_absolute_difference_as_percent_of_the_mean_size": 24.5, "mean_absolute_difference_in_changes_between_members_as_percent_of_their_mean_size": 32.0}, "B2GP-PLYP-D3(BJ) against ωB97M-V": {"on_each_member's_sign": {"agree": 3, "disagree": 0}, "on_each_pair's_order": {"agree": 3, "disagree": 0}, "mean_difference": -0.0233, "mean_absolute_difference_as_percent_of_the_mean_size": 13.6, "mean_absolute_difference_in_changes_between_members_as_percent_of_their_mean_size": 20.0}, "CCSD(T) against ωB97M-V": {"on_each_member's_sign": {"agree": 2, "disagree": 0}, "on_each_pair's_order": {"agree": 1, "disagree": 0}, "mean_difference": 0.07, "mean_absolute_difference_as_percent_of_the_mean_size": 20.6, "mean_absolute_difference_in_changes_between_members_as_percent_of_their_mean_size": 16.0}}}, {"quantity": "the peak of the total cross section for ionisation by electrons, in Å²", "methods_and_checks": ["The binary-encounter-Bethe (BEB) model, on PySCF's Hartree–Fock orbitals with its threshold moved to DFT's ionisation energy, or on G₀W₀'s levels from ωB97X-D3(BJ). Both have core potentials beyond Ne. On 1 measured peak cross section of a transition metal's compound, BEB on Hartree–Fock's levels is off by 0.30 Å² (2.0%), but that is too few to judge."], "members": [{"member": "ZrCp(NH2)3 (X = Cp)", "BEB on Hartree–Fock's levels": 22.7, "BEB on G₀W₀'s levels": 26.4}, {"member": "ZrCl(NH2)3 (X = Cl)", "BEB on Hartree–Fock's levels": 14.9, "BEB on G₀W₀'s levels": 17.1}, {"member": "Zr(NH2)4 (X = NH2, amido)", "BEB on Hartree–Fock's levels": 15.2, "BEB on G₀W₀'s levels": 17.2}, {"member": "Zr(NH2)3(NMe2) (X = NMe2, dimethylamido)", "BEB on Hartree–Fock's levels": 20.0, "BEB on G₀W₀'s levels": 23.1}], "agreement": {"BEB on G₀W₀'s levels against BEB on Hartree–Fock's levels": {"on_each_member's_sign": {"agree": 4, "disagree": 0}, "on_each_pair's_order": {"agree": 6, "disagree": 0}, "mean_difference": 2.75, "mean_absolute_difference_as_percent_of_the_mean_size": 15.1, "mean_absolute_difference_in_changes_between_members_as_percent_of_their_mean_size": 21.3}}}, {"quantity": "the mean static electronic polarisability, in Å³", "methods_and_checks": ["ωB97M-V without its VV10 term, in PySCF, with all electrons in x2c-TZVPPall and diffuse functions. The polarisability is the electronic part alone, from the dipole in small static fields. The check that follows covers only the members that are marked as within it. On 16 measured polarisabilities (of hydrides, halides, three metallocenes and OsO4), ωB97M-V is off by a mean of 0.31 Å³ (3.6%), which passes the limit of 6% that was set beforehand, as do its trends."], "members": [{"member": "ZrCp(NH2)3 (X = Cp)", "ωB97M-V": 18.1}, {"member": "ZrCl(NH2)3 (X = Cl)", "ωB97M-V": 12.7}, {"member": "Zr(NH2)4 (X = NH2, amido)", "ωB97M-V": 12.3}, {"member": "Zr(NH2)3(NMe2) (X = NMe2, dimethylamido)", "ωB97M-V": 16.2}]}]}